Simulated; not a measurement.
{"formula": "Y4Ag3Au", "space_group": "P4/mmm", "property": "electric field gradients and quadrupole couplings", "method": {"name": "r²SCAN", "program": "dft", "known_error": "These runs use's own PAW data, which differ from the ground state's."}, "notes": ["The gradients are for atoms at rest. Vzz is the tensor's principal value of largest size. A coupling is the size of eQVzz/h, for the isotope's tabulated quadrupole moment Q (Stone, IAEA, INDC(NDS)-0833, 2021). A site's number counts its element's sites in the structure's order.", "Spin–orbit coupling is left out, which can move the gradients at and beside Au. In our tests it moved some heavy elements' by next to nothing, and Bi's in Bi₂Se₃ by over half."], "caution": "Some of these results are doubtful; see the notes after them.", "values": {"sites": {"Y1": {"Vzz_1e21_V_per_m2": -0.38, "asymmetry": 0.0}, "Y2": {"Vzz_1e21_V_per_m2": 0.35, "asymmetry": 0.0}, "Ag1": {"Vzz_1e21_V_per_m2": -0.16, "asymmetry": 0.0}, "Ag2": {"Vzz_1e21_V_per_m2": 0.78, "asymmetry": 0.0}, "Au": {"Vzz_1e21_V_per_m2": -4.38, "asymmetry": 0.0, "Vzz_axis": "along c", "isotope": "197Au", "quadrupole_coupling_size_MHz": 57.9, "highest_NQR_line_MHz": 29.0}}}, "structure": {"cell": {"a": 3.614, "c": 14.469}, "sites": [["Y", "2g", 0, 0, 0.126], ["Y", "2g", 0, 0, 0.3786], ["Ag", "1c", 0.5, 0.5, 0], ["Ag", "2h", 0.5, 0.5, 0.2504], ["Au", "1d", 0.5, 0.5, 0.5]], "relaxed_in": "r²SCAN", "starting_structure": "a calculated one from the Alexandria database"}, "ground_state": {"method": "r²SCAN", "program": "dft", "energy_above_hull_meV_per_atom": 6, "magnetic_order": "none"}, "notes_on_the_results": {"notes": ["By Löwdin's projections in the DFT code, Au's d orbitals hold 9.59 electrons, and dxy + dx²−y² − (dxz + dyz)/2 − dz² is +0.01, with z along the axis of Vzz. These counts move charge from anions to cations, so they compare only between sites with like neighbours, and to about 0.03 electron. A positive imbalance makes Vzz more positive, but uneven p orbitals, which aren't counted, often outweigh it.", "The gradient at Au is less sure than the known error says. Those of linear gold(I) were 11 to 38% too small, and those of square-planar gold(III) up to 1.9 mm/s off, most of all where the measured one is near zero.", "At Y1, Y2, Ag1 and Ag2, a coarser mesh of k-points may change the gradient by up to a quarter, or by 0.04 × 10²¹ V/m² where it is small."]}, "run_times": {"this_property": ["r²SCAN single point with electric field gradients (8 atoms, 2,048 k-points): 2.3 min on 4 vCPUs (Intel Xeon).", "r²SCAN single point with electric field gradients on a coarser k-mesh as a check (8 atoms, 972 k-points): 54 s on 4 vCPUs (Intel Xeon).", "r²SCAN single point (8 atoms, 484 k-points): 24 s on 4 vCPUs (AMD EPYC).", "Together these used 14 vCPU-minutes."]}}